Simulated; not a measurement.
{"formula": "Mo2CrFe3", "space_group": "R-3m", "property": "relaxed structure and formation energy", "method": {"name": "r²SCAN", "program": "dft", "known_error": "On magnetic metals in our tests, it missed measured formation enthalpies by 0.08 eV per atom and volumes by 2% on average. Its competing phases and elements may have used any of our builds. Put on one zero, their energies agreed within 0.13 meV per atom in nine of ten, but about one magnetic run in fifty ended in another state."}, "notes": ["A learned potential took the relaxation's first steps, and DFT finished it. No distortion of lower symmetry was looked for, except any that an order of spins or orbitals brings, so the crystal may be unstable against one.", "The hull is built from a list of measured and predicted phases of these elements, in the same method. Most of those were relaxed by a learned potential and then loosely by DFT, which in a few left the potential's cell as it was.", "In our tests the cohesive energies of 22 transition metals missed by 0.4 eV per atom on average, and a compound carries its elements' errors in proportion.", "The states at the Fermi level are averaged over about 0.1 eV.", "The formation energy is relative to bcc Mo, antiferromagnetic bcc Cr and ferromagnetic bcc Fe.", "Our list of phases has no other structure of this formula, so none was compared.", "r²SCAN puts the magnetic metals Cr, Fe and Co too low in energy beside many of their compounds, so one that has been made can seem unstable, most of all where that element is among its competing phases. In our tests, the formation energies of CoSb, Co₂P, Zr₂Co, HfCo₂, FeGe, FeSi and Cr₃Si lay about 0.1 to 0.2 eV per atom above measured ones, but those of Pt's alloys with Cr or Fe (CrPt₃, FePt, FePt₃ and Fe₃Pt) lay about as far below.", "r²SCAN can give a metal moments that are too large, or that the real one lacks, and can choose the wrong order."], "caution": "Some of these results are doubtful; see the notes after them.", "values": {"formation_energy_eV_per_atom": 0.199, "energy_above_hull_meV_per_atom": 199, "cohesive_energy_eV_per_atom": 4.59, "band_gap_eV": 0.0, "states_at_fermi_level_per_eV_per_atom": 1.17, "unenhanced_sommerfeld_coefficient_mJ_per_K2_per_mol_of_atoms": 2.76, "density_g_per_cm3": 8.85, "volume_Å3_per_atom": 12.87, "magnetic_order": "antiferromagnetic", "kind_of_order_is_decided_in_this_method": false, "net_moment_μB_per_formula_unit": 0.0, "dimensions_of_bonding": 3, "is_polar": false, "nearest_neighbours_Å": {"Fe–Fe": 2.38, "Cr–Fe": 2.4, "Mo–Cr": 2.79}, "neighbours": {"Mo": "3 Cr at 2.79 Å, 9 Fe (3 at 2.80 and 6 at 2.81 Å) and 4 Mo (3 at 2.91 and 1 at 2.97 Å)", "Cr": "6 Fe at 2.40 Å and 6 Mo at 2.79 Å [icosahedron]", "Fe": "4 Fe at 2.38 Å, 2 Cr at 2.40 Å and 6 Mo (2 at 2.80 and 4 at 2.81 Å) [icosahedron]"}, "lowest_mixture_of_other_formulas": [{"formula": "Fe", "share_of_atoms": 0.5}, {"formula": "Mo", "share_of_atoms": 0.333}, {"formula": "Cr", "share_of_atoms": 0.167}], "energy_above_that_mixture_meV_per_atom": 199}, "structure": {"cell": {"a": 4.766, "c": 11.776}, "sites": [["Mo", "6c", 0, 0, 0.3741], ["Cr", "3a", 0, 0, 0], ["Fe", "9d", 0.5, 0, 0.5]], "relaxed_in": "r²SCAN", "before_relaxation": {"source": "a calculated one from the Alexandria database", "space_group": "R-3m", "cell": {"a": 4.76, "c": 11.374}, "sites": [["Mo", "6c", 0, 0, 0.376], ["Cr", "3a", 0, 0, 0], ["Fe", "9d", 0.5, 0, 0.5]]}}, "notes_on_the_results": {"notes": ["The magnetic order is undecided, since the lowest states are too close to rank with confidence.", "In its magnetic order, a distortion shifts atoms by up to 0.08 Å, which is averaged out in the structure that is given."]}, "run_times": {"relaxation_and_ground_state": ["The learned potential PET-OMat, first guess at the structure, which DFT may not use (6 atoms): 8 s on 4 vCPUs (AMD EPYC).", "r²SCAN single point, 2 runs (6 atoms, spin-polarised): 27 s (5×5×5 k-mesh) and 2.7 min (8×8×8 k-mesh, light settings) on 4 vCPUs (AMD EPYC).", "r²SCAN relaxation, 4 runs (spin-polarised): from 14 s (6 atoms, 8×8×8 k-mesh, 7 steps) to 27 s (12 atoms, 256 k-points, 7 steps) on 16 vCPUs (AMD EPYC), summing to 83 s.", "r²SCAN single point, 12 runs: from 7 s (6 atoms, 8×8×8 k-mesh, light settings) to 2.5 min (6 atoms, 8×8×8 k-mesh, spin-polarised, light settings) on 4 vCPUs (AMD EPYC), summing to 6.2 min.", "r²SCAN single point, 7 runs (12 atoms, spin-polarised): from 10 s (256 k-points, light settings) to 26 s (784 k-points) on 16 vCPUs (AMD EPYC), summing to 2.1 min.", "r²SCAN single point with band energies (12 atoms, 784 k-points, bands at 154 k-points, spin-polarised): 33 s on 16 vCPUs (AMD EPYC).", "Together these used 1.7 vCPU-hours."]}}